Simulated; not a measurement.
{"formula": "LaY2Ga4", "space_group": "Immm", "property": "Bader charges", "method": {"name": "r²SCAN, with Bader's analysis of the density", "program": "our DFT code", "known_error": "In our tests on over 100 crystals, our DFT code's and VASP's mean charges of an element differed by 0.01 e in the median, and by about 0.3 e at most, in perchlorates, where our DFT code's match a calculation with all the electrons."}, "notes": ["Sites are numbered by element in the order of the structure's list, and are given only where an element's atoms differ by 0.05 e or more.", "A Bader charge is not an oxidation state: in a salt it's usually smaller, and in an alloy it also counts how the atoms share the space.", "Our own script averages the atoms' charges, and gives any maximum of the density on a bond between two like atoms of a non-metal or metalloid to those atoms.", "Electrons between the atoms, as in an electride, count as an atom's unless the density has a maximum there."], "values": {"mean_charges_e": {"La": 1.44, "Y": 1.59, "Ga": -1.16}, "charges_of_unlike_sites_e": {"Ga1": -0.9, "Ga2": -1.41}, "mean_basin_volumes_Å3": {"La": 23.7, "Y": 18.3, "Ga": 26.9}}, "structure": {"cell": {"a": 4.167, "b": 4.404, "c": 18.269}, "sites": [["La", "2a", 0, 0, 0], ["Y", "4j", 0.5, 0, 0.1844], ["Ga", "4i", 0, 0, 0.4313], ["Ga", "4j", 0.5, 0, 0.3519]], "relaxed_in": "r²SCAN", "starting_structure": "a calculated one from the Alexandria database"}, "ground_state": {"method": "r²SCAN", "program": "our DFT code", "energy_above_hull_meV_per_atom": 7, "magnetic_order": "none"}, "run_times": {"this_property": ["Our DFT code, r²SCAN single point with Bader charges (7 atoms, 512 k-points): 23 s on 4 vCPUs (AMD EPYC)."]}}